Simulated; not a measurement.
{"formula": "TmCo3P2", "space_group": "Pmmn", "property": "orbital make-up of the electronic states", "method": {"name": "r²SCAN, with Löwdin's projections of the states", "program": "our DFT code", "known_error": "In our tests on 61 crystals, our DFT code and VASP agreed within 0.05 eV on a centre and 1 point on a share nine times in ten, but another choice of orbitals often changes a share by 10 to 60% of itself, and typically moves a centre by 0.1 eV, or by 0.3 for an early metal's d and 0.7 for a metal's p."}, "notes": ["Our DFT code projects the states on free atoms' orbitals, made orthogonal by Löwdin's method, and our own script averages over energy, so counts and shares are approximate.", "A shell's centre is the mean energy of the middle 80% of its filled states, over all its element's atoms, and its marks are the means around their 10% and 90% points. Its count includes its share of the bonds, so a formally empty shell has one too.", "Energies are from the Fermi level, and states are counted down to −12 eV, or −17 for Tm 5d and P 3p. A shell may have gaps between its marks, so its centre is a mean and needn't be a level. Weight in a distant band can pull a mark far out, and the centre too.", "Densities of states are of both spins, and are converged to about 5%, except beside narrow peaks and in dips. Those at the Fermi level are averaged over about 0.1 eV, so beside a steep edge they take in its tail.", "The rest of the states lies in shells that aren't named, such as most elements' outer s, or in no orbital, as between the atoms. Most metals' empty p shells aren't projected on, so their neighbours' counts and shares take in part of that weight.", "The d shell of Tm is wide enough to take in part of the neighbours' states, so its weight in the filled states and at the Fermi level can be too high.", "The remaining notes are on the crystal's structure and ground state.", "Tm is calculated as trivalent, with its 4f electrons held in the core, so their moment and levels are left out. Its PAW file is pslibrary's, regenerated with an added f projector that was set by agreement with VASP.", "r²SCAN puts the magnetic metals Cr, Fe and Co too low in energy beside many of their compounds, so one that has been made can seem unstable, most of all where that element is among its competing phases.", "r²SCAN can give a metal moments that are too large, or that the real one lacks, and can choose the wrong order."], "values": {"filled_shells": {"Tm 5d": {"electrons_per_atom": 2.4, "centre_eV": null, "lower_mark_eV": null, "upper_mark_eV": -0.6}, "Co 3d": {"electrons_per_atom": 7.9, "centre_eV": -2.21, "lower_mark_eV": -4.7, "upper_mark_eV": -0.8}, "P 3p": {"electrons_per_atom": 3.7, "centre_eV": -5.23, "lower_mark_eV": -7.1, "upper_mark_eV": -2.5}}, "states_at_the_fermi_level_per_eV_per_atom": 0.43, "mean_states_per_eV_per_atom_in_ranges_from_the_fermi_level": {"−1.5 to 0 eV": 0.98, "−0.3 to 0 eV": 0.42, "0 to 0.3 eV": 0.54, "0 to 1.5 eV": 0.53}, "shares_at_the_fermi_level_percent": {"Co 3d": 62, "Tm 5d": 18, "P 3p": 13, "the rest": 7}, "states_at_the_fermi_level_per_eV_per_atom_of_its_element": {"Tm 5d": 0.46, "Co 3d": 0.53, "P 3p": 0.17}}, "structure": {"origin_choice": 2, "cell": {"a": 3.652, "b": 10.369, "c": 12.022}, "sites": [["Tm", "2a", 0.25, 0.25, 0.022], ["Tm", "4e", 0.25, 0.068, 0.2939], ["Co", "2a", 0.25, 0.25, 0.487], ["Co", "2b", 0.25, 0.75, 0.3438], ["Co", "2b", 0.25, 0.75, 0.7969], ["Co", "4e", 0.25, 0.1292, 0.7905], ["Co", "4e", 0.25, 0.5469, 0.069], ["Co", "4e", 0.25, 0.5832, 0.5052], ["P", "2b", 0.25, 0.75, 0.1551], ["P", "2b", 0.25, 0.75, 0.6187], ["P", "4e", 0.25, 0.0957, 0.6075], ["P", "4e", 0.25, 0.5618, 0.884]], "relaxed_in": "r²SCAN", "starting_structure": "a calculated one from the Materials Project"}, "ground_state": {"method": "r²SCAN", "program": "our DFT code", "energy_above_hull_meV_per_atom": 1, "magnetic_order_without_4f_moments": "ferromagnetic"}, "notes_on_the_results": {"notes": ["Part of Tm 5d lies far down, among the s bands, which pull its lower mark down to −10.2 eV, and can pull its centre too, which comes out at −3.64 eV, so neither is given as a value.", "Within 1.5 eV of the Fermi level the density of states, per eV and atom and averaged over about 0.1 eV, is highest (1.84) at the lower end of that range. Within 1.5 eV of the Fermi level it is lowest (0.37) at +1.30 eV."]}, "run_times": {"this_property": ["Our DFT code, r²SCAN single point with density of states (36 atoms, 120 k-points, 756-point k-mesh for the density of states, spin-polarised): 7.3 min on 16 vCPUs (AMD EPYC)."]}}